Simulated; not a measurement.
{"formula": "VNiPt4", "space_group": "C2/m", "property": "plasma frequency and Fermi velocity", "method": {"name": "r²SCAN", "program": "The DFT code and BoltzTraP2 26.3.1", "known_error": "In our tests on 28 metals, its plasma frequencies missed the measured ones by 13% in the median and were mostly too high, most of all in the magnets Fe and FeSn, at 1.7 and 2.6 times the measured."}, "notes": ["BoltzTraP2 interpolated the bands from 1828 irreducible k-points. The sums over the Fermi surface are at 300 K, without spin–orbit coupling. The plasma frequency is Drude's, unscreened. All electrons are taken to have one mean free path λ, which isn't calculated. Correlations that make electrons heavier are left out.", "These are the figures of the magnetic order that is given, and can change much with that order.", "The remaining notes are on the crystal's structure and ground state.", "r²SCAN can give a metal moments that are too large, or that the real one lacks, and can choose the wrong order."], "caution": "The crystal's structure or ground state is in some doubt; see the notes after the results.", "values": {"plasma_frequency_eV": 4.06, "rms_fermi_velocity_1e5_m_per_s": 3.12, "resistivity_times_mean_free_path_1e-16_ohm_m2": 10.3, "lowest_plasma_frequency_eV": 3.83, "highest_plasma_frequency_eV": 4.48, "resistivity_times_mean_free_path_along_best_axis_1e-16_ohm_m2": 8.94, "resistivity_times_mean_free_path_along_worst_axis_1e-16_ohm_m2": 11.3, "spin_polarisation_of_current_percent": 7}, "structure": {"cell": {"a": 4.622, "b": 8.38, "c": 4.627, "beta": 107.88}, "sites": [["V", "2a", 0, 0, 0], ["Ni", "2d", 0, 0.5, 0.5], ["Pt", "4g", 0, 0.3399, 0], ["Pt", "4h", 0, 0.1588, 0.5]], "relaxed_in": "r²SCAN", "starting_structure": "a calculated one from the Alexandria database"}, "ground_state": {"method": "r²SCAN", "program": "dft", "energy_above_hull_meV_per_atom": 70, "magnetic_order": "ferromagnetic", "kind_of_order_is_decided_in_this_method": false}, "notes_on_the_results": {"notes": ["The plasma frequency is 4.48 eV at 8° from [101] and 3.83 across that direction, with a root mean square of 4.06.", "The resistivity times λ is 8.94 × 10⁻¹⁶ Ω m² at 10° from [101], 11.0 at 10° from [10−1] and 11.3 along b, with a harmonic mean of 10.3.", "The mean plasma frequency is 2.97 eV for the majority spin and 2.77 eV for the minority spin, which add in squares. In these sums the two spins have 0.46 and 0.46 states per eV and atom, with root-mean-square velocities of 3.23 and 3.02 × 10⁵ m/s. With one relaxation time, the current's spin polarisation is 7%, in favour of the majority spin.", "The remaining notes are on the crystal's structure and ground state.", "The crystal lies 70 meV per atom above another structure of this formula, one built by analogy with a form of NiPt₄Ga, in space group Cmmm.", "The magnetic order is undecided, since the lowest states are too close to rank with confidence."]}, "run_times": {"this_property": ["r²SCAN single point with band energies, 7 runs (6 atoms, 972 k-points, spin-polarised): from 27 s (bands at 249 k-points) to 55 s (bands at 320 k-points) on 16 vCPUs (Intel Xeon), summing to 4.6 min.", "BoltzTraP2, band interpolation and Boltzmann transport, 3 runs (6 atoms, 15 bands): from 7 s (249 irreducible k-points) to 23 s (1,828 irreducible k-points) on 4 vCPUs (AMD EPYC), summing to 38 s.", "Together these used 76 vCPU-minutes."]}}